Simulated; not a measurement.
{"formula": "Rb6H2ICl3", "space_group": "C2/m", "property": "orbital make-up of the electronic states", "method": {"name": "r²SCAN+rVV10, with Löwdin's projections of the states", "program": "our DFT code", "known_error": "In our tests on 61 crystals, our DFT code and VASP agreed within 0.05 eV on a centre and 1 point on a share nine times in ten, but another choice of orbitals often changes a share by 10 to 60% of itself, and typically moves a centre by 0.1 eV, or by 0.3 for an early metal's d and 0.7 for a metal's p."}, "notes": ["Our DFT code projects the states on free atoms' orbitals, made orthogonal by Löwdin's method, and our own script averages over energy, so counts and shares are approximate.", "A shell's centre is the mean energy of the middle 80% of its filled states, over all its element's atoms, and its marks are the means around their 10% and 90% points. Its count includes its share of the bonds, so a formally empty shell has one too.", "Energies are from the valence-band top, and states are counted down to −12 eV, or −17 for Rb 4p, I 5p and Cl 3p. A shell may have gaps between its marks, so its centre is a mean and needn't be a level. Weight in a distant band can pull a mark far out, and the centre too.", "The shares of the highest filled and the lowest empty state are means over any states that are degenerate with them. Those within 0.3 eV can differ, since a flatter band nearby can outweigh that state.", "These states are calculated without spin–orbit coupling, which would split I 5p and Rb 4p.", "The remaining notes are on the crystal's structure and ground state.", "The gap in r²SCAN+rVV10 is typically 20 to 30% too narrow, by our tests."], "caution": "Some of these results are doubtful; see the notes after them.", "structure": {"cell": {"a": 20.168, "b": 4.656, "c": 9.337, "beta": 103.39}, "sites": [["Rb", "4i", 0.1712, 0, 0.5752], ["Rb", "4i", 0.1763, 0, 0.099], ["Rb", "4i", 0.491, 0, 0.7221], ["H", "4i", 0.3273, 0, 0.6566], ["I", "2a", 0, 0, 0], ["Cl", "2c", 0, 0, 0.5], ["Cl", "4i", 0.3385, 0, 0.172]], "relaxed_in": "r²SCAN+rVV10", "starting_structure": "a calculated one from the Alexandria database"}, "values": {"filled_shells": {"Rb 4p": {"electrons_per_atom": 6.0, "centre_eV": -10.38, "lower_mark_eV": -10.5, "upper_mark_eV": -10.2}, "H 1s": {"electrons_per_atom": 1.6, "centre_eV": -0.12, "lower_mark_eV": -0.4, "upper_mark_eV": 0.0}, "I 5p": {"electrons_per_atom": 5.7, "centre_eV": -1.62, "lower_mark_eV": -2.1, "upper_mark_eV": -1.3}, "Cl 3p": {"electrons_per_atom": 5.8, "centre_eV": -2.45, "lower_mark_eV": -2.7, "upper_mark_eV": -2.2}}, "shares_within_0.3_eV_of_the_valence_band_top_percent": {"H 1s": 82, "Cl 3p": 1, "I 5p": 1, "the rest": 16}, "shares_within_0.3_eV_of_the_conduction_band_bottom_percent": {"H 1s": 2, "Cl 3p": 2, "I 5p": 1, "the rest": 95}, "shares_of_the_highest_filled_state_percent": {"H 1s": 90, "I 5p": 1, "the rest": 9}, "shares_of_the_lowest_empty_state_percent": {"I 5p": 2, "the rest": 97}}, "ground_state": {"method": "r²SCAN+rVV10", "program": "our DFT code", "energy_above_hull_meV_per_atom": 45, "magnetic_order": "none"}, "notes_on_the_results": {"notes": ["The highest energy at which Rb 4p holds most of the states is −9.99 eV, and the next band begins 7.10 eV above that.", "The rest of the states lies in shells that aren't named, such as most elements' outer s, or in no orbital, as between the atoms. At the conduction-band bottom it is so large that the named shells are a poor description. Most metals' empty p shells aren't projected on, so their neighbours' counts and shares take in part of that weight."]}, "run_times": {"this_property": ["Our DFT code, r²SCAN+rVV10 single point with density of states (12 atoms, 108 k-points, 864-point k-mesh for the density of states): 98 s on 16 vCPUs (Intel Xeon)."]}}